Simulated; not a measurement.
{"formula": "RbGeI3", "space_group": "P2_12_12_1", "property": "spin–orbit splittings at the band edges", "method": {"name": "r²SCAN with spin–orbit coupling", "program": "dft", "known_error": "In our tests on 11 semiconductors with no atom heavier than tellurium, r²SCAN's split-off energies were typically 5% under the measured ones (in Carrier and Wei, arXiv:cond-mat/0403409), while its gaps are usually too narrow, and its spin splittings have had only one test against measurement (Sakano et al., arXiv:1205.3005)."}, "notes": ["The bands, and so the gap, were made self-consistent with spin–orbit coupling, with no atom moved.", "Coordinates of k are in the reciprocal axes of the conventional cell.", "The remaining notes are on the crystal's structure and ground state.", "The gap of a halide in r²SCAN+rVV10 is typically 25 to 35% too narrow, by our tests.", "With spin–orbit coupling a gap in r²SCAN+rVV10 is usually too narrow, so it needn't be nearer the real one than the gap without."], "caution": "The crystal's structure or ground state is in some doubt; see the notes after the results.", "structure": {"cell": {"a": 4.482, "b": 10.151, "c": 16.785}, "sites": [["Rb", "4a", 0.0046, 0.1717, 0.3295], ["Ge", "4a", 0.0304, 0.4088, 0.9383], ["I", "4a", 0.0081, 0.7751, 0.3874], ["I", "4a", 0.0068, 0.5412, 0.7899], ["I", "4a", 0.0119, 0.417, 0.5014]], "relaxed_in": "r²SCAN+rVV10", "starting_structure": "a calculated one from the Materials Project"}, "values": {"r²SCAN_gap_without_the_coupling_eV": 2.4, "r²SCAN_gap_with_the_coupling_eV": 2.27, "valence_top_at": "near k = (0.17, 0, 0)", "conduction_bottom_at": "near k = (0, 0.46, 0)", "valence_spin_splitting_meV": 14, "conduction_spin_splitting_meV": 11}, "ground_state": {"method": "r²SCAN+rVV10", "program": "dft", "energy_above_hull_meV_per_atom": 0, "magnetic_order": "none"}, "notes_on_the_results": {"notes": ["Without the coupling, neither edge is a threefold level that lies clear of the other bands, so no split-off energy is given.", "Spins at the valence edge: the band's two branches lie 14 meV apart, with their spins along [1 0 0]. The edge is a valley away from the k-points at which time reversal makes them meet, so it has no linear coefficient.", "Spins at the conduction edge: the band's two branches lie 11 meV apart. The edge lies 0.026 Å⁻¹ from the zone-boundary point k = (0, 0.5, 0), where time reversal makes them meet, and 3.8 meV lower than the band there. At that point another level lies only 5.6 meV away, so no one linear coefficient describes it. In the directions that were tried, a step of 0.004 Å⁻¹ parts the two levels nearest the gap as an α of up to 0.25 eV Å would, which doesn't count.", "The remaining notes are on the crystal's structure and ground state.", "The ground state's band edges weren't searched for again with spin–orbit coupling, so its gap with that may be too wide."]}, "run_times": {"this_property": ["r²SCAN single point (20 atoms, 16 k-points): 24 s on 4 vCPUs (AMD EPYC).", "r²SCAN single point (20 atoms, 60 k-points): 21 s on 16 vCPUs (AMD EPYC).", "r²SCAN single point with band energies, 2 runs (20 atoms, 16 k-points): 19 s (bands at 19 k-points) and 25 s (bands at 38 k-points) on 16 vCPUs (AMD EPYC).", "r²SCAN+SOC single point with band energies (20 atoms, 16 k-points, with a search for the band edges over many further k-points): 4.1 min on 16 vCPUs (AMD EPYC).", "Together these used 85 vCPU-minutes."]}}